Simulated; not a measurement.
{"formula": "Sr3Ir2Ge3", "space_group": "Cmcm", "property": "plasma frequency and Fermi velocity", "method": {"name": "r²SCAN", "program": "The DFT code and BoltzTraP2 26.3.1", "known_error": "In our tests on 28 metals, its plasma frequencies missed the measured ones by 13% in the median and were mostly too high, most of all in the magnets Fe and FeSn, at 1.7 and 2.6 times the measured."}, "notes": ["BoltzTraP2 interpolated the bands from 707 irreducible k-points. The sums over the Fermi surface are at 300 K, without spin–orbit coupling. The plasma frequency is Drude's, unscreened. All electrons are taken to have one mean free path λ, which isn't calculated. Correlations that make electrons heavier are left out."], "values": {"plasma_frequency_eV": 2.79, "rms_fermi_velocity_1e5_m_per_s": 3.89, "resistivity_times_mean_free_path_1e-16_ohm_m2": 26.8, "lowest_plasma_frequency_eV": 1.42, "highest_plasma_frequency_eV": 3.99, "resistivity_times_mean_free_path_along_best_axis_1e-16_ohm_m2": 13.6, "resistivity_times_mean_free_path_along_worst_axis_1e-16_ohm_m2": 84.6}, "structure": {"cell": {"a": 4.402, "b": 11.515, "c": 15.083}, "sites": [["Sr", "4c", 0, 0.1362, 0.25], ["Sr", "8f", 0, 0.4317, 0.1074], ["Ir", "8f", 0, 0.2807, 0.6038], ["Ge", "4c", 0, 0.8307, 0.25], ["Ge", "8f", 0, 0.1627, 0.0408]], "relaxed_in": "r²SCAN", "starting_structure": "a calculated one from the Alexandria database"}, "ground_state": {"method": "r²SCAN", "program": "dft", "energy_above_hull_meV_per_atom": 67, "magnetic_order": "none"}, "notes_on_the_results": {"notes": ["The plasma frequency is 3.99 eV along a, 2.33 along c and 1.42 along b, with a root mean square of 2.79. On their own k-mesh, these sums have 0.47 states per eV and atom at the Fermi level.", "The resistivity times λ is 13.6 × 10⁻¹⁶ Ω m² along a, 37.3 along c and 84.6 along b, with a harmonic mean of 26.8."]}, "run_times": {"this_property": ["r²SCAN single point with band energies, 7 runs (16 atoms, 180 k-points): from 18 s (bands at 50 k-points) to 82 s (bands at 280 k-points) on 16 vCPUs, summing to 5.5 min.", "BoltzTraP2, band interpolation and Boltzmann transport, 4 runs (16 atoms): from 4 s (10 bands, 50 irreducible k-points) to 8 s (11 bands, 707 irreducible k-points) on 4 vCPUs (AMD EPYC), summing to 21 s.", "Together these used 90 vCPU-minutes."]}}